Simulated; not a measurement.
{"material": "amorphous Ta₇₁N₂₉", "nominal_atomic_percent": {"N": 29.0, "Ta": 71.0}, "how_its_cells_were_made": "The learned potential PET-MAD-S 1.6 cooled 6 melts of about 100 atoms (starting temperature 4400 to 4500 K) at 98 to 880 K/ps, with its pressure corrected to DFT's, to 45% of their starting temperature, and then to 300 K in a few ps. VASP, in r²SCAN at one k-point, without spin, then relaxed each glass's atoms and volume at 0 K. Springs keep nitrogen atoms from pairing while a cell is hot, so a real melt might lose that nitrogen as gas. So fast a quench leaves more disorder than a real glass has, and the composition may really crystallise or unmix.", "cell": "Number 4 of 6. One cell's values scatter about the glass's.", "atoms_in_the_cell": {"N": 29, "Ta": 71}, "structure": {"method": "A learned potential's quench, relaxed in r²SCAN by VASP.", "cubic_cell_side_angstrom": 11.346, "positions_angstrom": {"N": [[6.11, 9.5, 5.24], [2.21, 9.47, 7.8], [1.26, 8.2, 2.0], [7.83, 3.85, 2.52], [6.85, 4.41, 7.79], [3.89, 7.85, 0.04], [4.26, 1.68, 2.08], [7.34, 3.85, 10.59], [2.25, 1.09, 7.13], [3.81, 7.04, 2.65], [3.47, 0.8, 4.66], [2.3, 5.85, 10.02], [8.25, 10.87, 11.16], [1.93, 6.52, 7.21], [10.66, 1.73, 4.7], [4.45, 3.73, 11.34], [10.33, 2.43, 1.61], [0.2, 7.6, 4.39], [1.89, 11.01, 2.18], [7.87, 8.06, 10.2], [10.69, 3.92, 8.34], [4.05, 1.33, 9.3], [8.73, 8.11, 2.93], [6.5, 6.17, 1.97], [5.36, 2.46, 5.8], [11.26, 1.16, 9.19], [11.16, 6.28, 0.42], [9.13, 5.94, 7.82], [6.76, 5.4, 4.71]], "Ta": [[1.05, 8.28, 6.35], [9.38, 0.88, 7.95], [10.13, 9.16, 7.76], [6.41, 1.43, 2.26], [4.89, 5.66, 3.76], [8.69, 4.26, 8.91], [8.38, 5.19, 6.07], [1.55, 1.64, 5.24], [4.02, 11.03, 2.79], [5.55, 0.38, 5.35], [4.27, 8.68, 4.22], [4.33, 5.89, 10.74], [1.69, 7.21, 0.18], [5.65, 3.62, 9.41], [7.89, 10.04, 9.28], [9.55, 7.94, 5.11], [5.36, 9.17, 7.27], [10.0, 7.5, 10.48], [8.53, 0.99, 4.63], [8.42, 8.95, 0.88], [7.2, 2.37, 7.0], [3.93, 2.18, 7.36], [0.26, 5.03, 10.04], [6.2, 10.68, 0.45], [7.68, 1.6, 10.42], [10.26, 10.92, 10.27], [9.65, 10.0, 3.27], [6.08, 4.21, 1.21], [9.01, 0.58, 1.43], [5.39, 7.81, 1.59], [6.59, 7.39, 5.48], [8.8, 3.66, 0.7], [10.87, 5.53, 4.56], [3.23, 4.88, 1.65], [4.12, 2.63, 3.93], [1.95, 6.79, 3.43], [8.23, 5.96, 3.1], [3.01, 7.66, 8.81], [0.91, 9.1, 9.69], [2.46, 3.5, 10.62], [5.3, 4.49, 6.31], [2.92, 10.59, 5.98], [1.82, 0.71, 10.32], [0.81, 11.13, 7.85], [3.58, 10.55, 9.0], [6.82, 10.02, 3.27], [7.28, 6.2, 11.06], [8.0, 7.54, 8.03], [10.38, 3.12, 6.24], [3.03, 4.89, 8.24], [1.57, 3.86, 3.48], [10.62, 7.38, 2.13], [3.25, 9.83, 0.29], [0.16, 4.47, 1.43], [5.98, 0.48, 8.51], [7.89, 10.21, 6.29], [5.67, 8.48, 10.13], [11.19, 5.82, 7.42], [6.84, 3.27, 4.26], [5.61, 6.32, 8.33], [0.34, 9.91, 1.05], [1.26, 9.58, 3.7], [9.62, 3.21, 3.41], [0.02, 0.88, 2.93], [10.79, 10.98, 5.59], [10.94, 2.24, 10.97], [2.24, 4.48, 5.77], [4.57, 1.44, 11.3], [1.0, 2.69, 8.2], [3.77, 6.9, 6.15], [2.24, 1.75, 1.55]]}}, "density": {"method": "The volume that VASP's r²SCAN gave after the learned potential's quench.", "known_error": "Against 31 measured amorphous metals it was 3% high on average, and its root-mean-square error in a change was 9%.", "g_per_cm3": 15.1}, "resistivity": {"method": "Calculated by the Kubo–Greenwood formula, in r²SCAN without spin, by our plane-wave PAW DFT code, at 500 eV on a shifted 3×3×3 mesh. The formula's delta function is broadened to a half-width of 0.1 eV at 1/e of its height. The conductivity is averaged over the axes. The structure is VASP's relaxed one, with no thermal motion, so the temperature enters only by the Fermi function. Spin–orbit coupling, localisation beyond the cell, and a real sample's impurities, voids and surfaces are left out.", "known_error": "It narrowly missed our bar on 93 measured amorphous metals with under 40% of Mn, Fe and Co. It was about 10% low on average, and the root-mean-square error of the logarithm was 26% (32% among films), against 53% for one constant. By a split made afterwards, the 71 that are based on transition metals give 21% against 28%, with 83% of clearly different pairs in the right order, where our bar is 85%. All ten that measure over 300 µΩ cm came out at 0.4 to 0.7 of that. Only one of the 93 held nitrogen, and none was a boride or phosphide of an early transition metal.", "at_300_k_microohm_cm": 211.0, "at_other_broadenings_microohm_cm": {"0.05 eV": 234.0, "0.2 eV": 196.0, "0.4 eV": 191.0}, "notes_on_the_results": {"cautions": ["The ten checked alloys that were calculated at over 200 µΩ cm came out at 0.5 to 1.4 of their measured values, and mostly too low."]}}, "density_of_states": {"method": "Our sums over the same levels, in r²SCAN without spin, by our plane-wave PAW DFT code, each broadened by exp(−x²/s²) with s = 0.15 eV, and counting both spins.", "known_error": "It wasn't checked against measurements. A measured Sommerfeld coefficient is larger than the bare one, by the electrons' coupling to vibrations and spins.", "at_the_fermi_level_per_ev_and_atom": 0.46}, "run_times": ["r²SCAN ground state and Kubo–Greenwood sums in our DFT code (100 atoms): 236 s on 16 vCPUs (AMD EPYC)."]}